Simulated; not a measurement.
{"formula": "MgAg4Ga3", "space_group": "C2/m", "property": "Bader charges", "method": {"name": "r²SCAN, with Bader's analysis of the density", "program": "our DFT code", "known_error": "In our tests on over 100 crystals, our DFT code's and VASP's mean charges of an element differed by 0.01 e in the median, and by about 0.3 e at most, in perchlorates, where our DFT code's match a calculation with all the electrons."}, "notes": ["Sites are numbered by element in the order of the structure's list, and are given only where an element's atoms differ by 0.05 e or more.", "A Bader charge is not an oxidation state: in a salt it's usually smaller, and in an alloy it also counts how the atoms share the space.", "Our own script averages the atoms' charges, and gives any maximum of the density on a bond between two like atoms of a non-metal or metalloid to those atoms.", "Electrons between the atoms, as in an electride, count as an atom's unless the density has a maximum there."], "values": {"mean_charges_e": {"Mg": 1.55, "Ag": -0.34, "Ga": -0.06}, "charges_of_unlike_sites_e": {"Ag1": -0.25, "Ag2": -0.43, "Ga1": -0.46, "Ga2": 0.14}, "mean_basin_volumes_Å3": {"Mg": 6.2, "Ag": 19.6, "Ga": 17.9}}, "structure": {"cell": {"a": 18.782, "b": 3.042, "c": 5.018, "beta": 105.35}, "sites": [["Mg", "2a", 0, 0, 0], ["Ag", "4i", 0.1269, 0, 0.4536], ["Ag", "4i", 0.374, 0, 0.0495], ["Ga", "2d", 0, 0.5, 0.5], ["Ga", "4i", 0.2488, 0, 0.2476]], "relaxed_in": "r²SCAN", "starting_structure": "a calculated one from the Alexandria database"}, "ground_state": {"method": "r²SCAN", "program": "our DFT code", "energy_above_hull_meV_per_atom": 58, "magnetic_order": "none"}, "run_times": {"this_property": ["Our DFT code, r²SCAN single point with Bader charges (8 atoms, 720 k-points): 13 s on 16 vCPUs (AMD EPYC)."]}}